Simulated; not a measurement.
{"fragment": "CH3", "formula": "CH3", "covered_by": "O*, 12 in the cell, or 11.2 a nm²", "face": "RuAl(100)", "about": "Part of a network of reactions for the thermal atomic layer deposition of RuAl on itself. The slab was cut from the crystal at rev-vdW-DF2's lattice (a = 2.993 Å), and is 8.8 Å thick, with its lowest 57% of atoms held and Al outermost. In rev-vdW-DF2 it had the lowest surface energy of 8 endings of 5 low-index faces that aren't polar, each in its smallest cell, at chemical potentials midway between those of the film's equilibria with its two neighbouring solids. In rev-vdW-DF2's tests of this slab with Cl, CO and an adatom, a finer k-mesh than the energies' moved an energy of adsorption by up to 0.02 eV (0.9%), a wider cell (where the site was the same) by 0.02 eV (0.9%), and more held layers by 0.02 eV (1.2%), where the percentages are of those energies' mean size.", "method": "Plane-wave PAW DFT in our DFT code. rev-vdW-DF2 made the structures and vibrations, from starts that learned potentials proposed, and r²SCAN+rVV10, optB88-vdW and RPBE are single points on those structures. optB88-vdW is close kin to rev-vdW-DF2, so their agreement shows little. RPBE has no dispersion, so it binds large fragments too weakly, to the slab and to each other. A star marks what is adsorbed. Energies are electronic, with no zero-point energy unless they say so. PET-MAD ran with D3 dispersion. The slab is Al48Ru36, with its lowest 48 atoms held, in a cell of 1.07 nm² by 25 Å, with a dipole correction. Its k-mesh is 2×2 shifted for structures and 3×3 for energies, which are extrapolated from a Gaussian smearing of 0.2 eV. Each energy had a search for lower electronic states. rev-vdW-DF2's also tested for a magnet, and the other methods have spin only where it found one. In a bond or a structure the slab's atoms are marked (s) and the layer's (l), and z is from the slab's highest atom under the layer alone. Atoms count as bonded within 1.22 times the sum of their covalent radii plus 0.1 Å, and hollows of different stacking aren't told apart. Wavenumbers are with the slab held still, so by the reduced mass the stretch of a bond to one of its atoms is too low, by up to about half where that atom is much the lighter. The layer is held still too, so the stretch of a heavy atom's bond to one of its light atoms can be several times too low. The layer's copies are spectators, and whatever the equation names is added to them. Every structure has that same count, which stay whole on the slab but are arranged anew, and its energy is taken against the layer alone, as its own search arranged it, which needn't be the lowest way. What is added can squeeze the spectators into the rest of a small cell, which can cost more than on a wide face at this coverage. Only a metal atom that is added, bare or in a complex, may bond to spectators, and not if one of its ligands is their like. Any other bond to one counts as another species, and so as another step. Whether such a layer would form, or last at a process's temperature, isn't tested here.", "the_layer_alone_in_rev-vdW-DF2": {"copies_by_their_bonds": {"O to 3 Al": 6, "O to 2 Al": 3, "O to 2 Al and 1 Ru": 2, "O to 3 Al and 1 Ru": 1}, "it_rebuilds_the_face": "It moves atoms of the slab by up to about 1.5 Å."}, "known_errors": ["Against 9 binding energies of H, O and small molecules on Ru, Rh and Ir, derived from measurements, the mean absolute error was 0.33 eV (29% of the mean size) in rev-vdW-DF2, 0.49 (43%) in r²SCAN+rVV10, 0.33 (29%) in optB88-vdW and 0.29 (25%) in RPBE. In rev-vdW-DF2, all of them were too strong. RPBE's error is mostly that of NH₃ and two alkanes, which it binds too weakly or not at all. In rev-vdW-DF2, 7 differences between them of over 0.2 eV (0.61 on average) were 25% off, and 100% had the right sign. So rev-vdW-DF2 missed our pass mark (0.2 eV and 25%, with differences under 50% off and 85% right in sign). Trends between faces are barely tested. No measured case had a halogen, a precursor or a large ligand, or was on Mo or a compound.", "That check is of clean faces. Among spectators only two values were checked, water's binding among O on Ru and CO's barrier to burning among O on Rh (with 0.44 of a layer, against the measured 0.5), and the mean absolute error was 0.18 eV (20% of the mean size) in rev-vdW-DF2, 0.33 (37%) in r²SCAN+rVV10, 0.18 (21%) in optB88-vdW and 0.27 (30%) in RPBE. These are too few for a pass.", "A lower arrangement may exist. A fragment that is no step's reactant has seldom had such a start.", "Of 161 random states and tops on covered faces, a search twice as long from another seed found one lower by over 0.1 eV for 29 (18%), by 1.12 eV at most, and only a higher one for 25. It found one for 1 of the 2 that had none.", "In 14 random cases with no spin in the narrower cells, VASP's r²SCAN+rVV10 gave the saddles' heights over their two ends within 0.008 eV of this program's on average (1.0% of their mean size), and 0.04 eV at worst."], "search": "The learned potential PET-MAD relaxed 124 starts, and then 64 changes to the lowest. Some were set aside, as two spectators came within bonding distance (10 starts); it bonded to a spectator (4 starts); one of the slab's atoms left its site (1 start). Another learned potential relaxed the lowest again. DFT relaxed 4 of the proposed structures.", "reaction": "CH3(g) → CH3*", "in_rev-vdW-DF2": {"bonded": "C to 1 Al", "bonded_on_the_clean_face": "C to 1 Al", "bonds_to_the_slab_Å": {"C1–Al(s)": [1.99]}, "own_bonds_Å": {"C1–H2": 1.1, "C1–H3": 1.11, "C1–H4": 1.1}, "bader_charge_e": -0.7, "bader_charges_e": {"C1": -0.69, "H2": 0.02, "H3": -0.04, "H4": -0.0}, "work_function_eV": {"the_layer_alone": 5.25, "with_it": 5.33}, "to_the_nearest_spectators_Å": ["H4–O(l) 3.11", "C1–O(l) 3.20", "H3–O(l) 3.24"], "structure_Å": "C1 0.00 0.00 1.09; H2 -0.84 -0.45 1.64; H3 0.90 -0.61 1.30; H4 0.17 0.99 1.54; Al(s) -0.45 0.12 -0.85; O(l) -0.70 3.74 0.36; O(l) -0.63 -2.86 -0.22; O(l) 3.75 -1.02 -0.18"}, "doubts": ["Some of these results are doubtful; see the notes after them."], "notes_on_the_results": {"doubts": ["CH3*, with the layer, moves an atom of the slab by about 2.04 Å, so it doesn't simply lie on the face as that was cut.", "In rev-vdW-DF2 2 of 4 starts of CH3* didn't stay as they were. The lowest of those moved an atom of the surface by 2.1 Å, 0.03 eV below the given state, which may be short-lived.", "The layer itself may not last. In rev-vdW-DF2 a structure of it in which one of the slab's atoms left its site lay 0.71 eV lower, and was set aside."]}, "run_times": ["a search for a fragment's layers with the learned potential PET-MAD (109 atoms): 3,048 s on 16 vCPUs (AMD EPYC).", "anneals by molecular dynamics, and relaxations with a learned potential, and not DFT (96 atoms): 109 s on one shared H100.", "relaxations with a learned potential, and not DFT, 2 runs (96 to 100 atoms): 2 s each on one shared H100.", "rev-vdW-DF2 relaxation of a slab in our DFT code, 9 runs (96 to 100 atoms): 70 to 357 s each on 16 vCPUs (AMD EPYC, Intel Xeon).", "rev-vdW-DF2 single point on a slab in our DFT code, with a search for lower electronic states, 5 runs (96 to 100 atoms): 33 to 703 s each on 16 vCPUs (AMD EPYC, Intel Xeon).", "a search for a fragment's poses with the learned potential PET-MAD (88 atoms): 96 s on 16 vCPUs (Intel Xeon).", "a search for a fragment's poses among spectators with the learned potential PET-MAD (100 atoms): 770 s on 16 vCPUs (AMD EPYC).", "r²SCAN+rVV10 single point on a slab in our DFT code, with a search for lower electronic states, 3 runs (96 to 100 atoms): 104 to 423 s each on 16 vCPUs (AMD EPYC, Intel Xeon).", "optB88-vdW single point on a slab in our DFT code, with a search for lower electronic states, 3 runs (96 to 100 atoms): 35 to 62 s each on 16 vCPUs (AMD EPYC, Intel Xeon).", "RPBE single point on a slab in our DFT code, with a search for lower electronic states, 3 runs (96 to 100 atoms): 29 to 73 s each on 16 vCPUs (AMD EPYC, Intel Xeon).", "rev-vdW-DF2 force constants of an adsorbate by finite differences in our DFT code (100 atoms): 320 s on 16 vCPUs (AMD EPYC)."]}